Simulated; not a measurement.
{"formula": "La3Rh4P4", "space_group": "Immm", "property": "electric field gradients and quadrupole couplings", "method": {"name": "r²SCAN", "program": "dft", "known_error": "In our tests on 74 crystals, 83 quadrupole couplings of various elements lay typically 10% from the measured ones, and within 25% four times in five, though small ones can be far off."}, "notes": ["The gradients are for atoms at rest. Vzz is the tensor's principal value of largest size. A coupling is the size of eQVzz/h, for the isotope's tabulated quadrupole moment Q (Stone, IAEA, INDC(NDS)-0833, 2021). A site's number counts its element's sites in the structure's order."], "caution": "Some of these results are doubtful; see the notes after them.", "values": {"sites": {"La1": {"Vzz_1e21_V_per_m2": -4.22, "asymmetry": 0.47, "Vzz_axis": "along a", "isotope": "139La", "quadrupole_coupling_size_MHz": 21.0, "highest_NQR_line_MHz": 4.4}, "La2": {"Vzz_1e21_V_per_m2": 2.9, "asymmetry": 0.97, "isotope": "139La", "quadrupole_coupling_size_MHz": 14.4, "highest_NQR_line_MHz": 2.78}, "Rh1": {"Vzz_1e21_V_per_m2": -4.88, "asymmetry": 0.21}, "Rh2": {"Vzz_1e21_V_per_m2": 17.1, "asymmetry": 0.1}, "P1": {"Vzz_1e21_V_per_m2": 8.86, "asymmetry": 0.22}, "P2": {"Vzz_1e21_V_per_m2": -2.31, "asymmetry": 0.31}}}, "structure": {"cell": {"a": 4.073, "b": 4.112, "c": 24.461}, "sites": [["La", "2a", 0, 0, 0], ["La", "4j", 0.5, 0, 0.3548], ["Rh", "4i", 0, 0, 0.2475], ["Rh", "4j", 0.5, 0, 0.0976], ["P", "4i", 0, 0, 0.4509], ["P", "4j", 0.5, 0, 0.1946]], "relaxed_in": "r²SCAN", "starting_structure": "a calculated one from the Open Quantum Materials Database"}, "ground_state": {"method": "r²SCAN", "program": "dft", "energy_above_hull_meV_per_atom": 16, "magnetic_order": "none"}, "notes_on_the_results": {"notes": ["At Rh1, Rh2, P1 and P2, a coarser mesh of k-points may change the gradient by up to a quarter, or by 0.04 × 10²¹ V/m² where it is small.", "Where the asymmetry is near 1, Vzz's sign and axis say little."]}, "run_times": {"this_property": ["r²SCAN single point with electric field gradients, 2 runs (11 atoms): 13 s (560 k-points) and 16 s (960 k-points) on 16 vCPUs (AMD EPYC)."]}}